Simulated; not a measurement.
{"formula": "Y2Si3O3N4", "space_group": "P-42_1m", "property": "Pockels effect", "method": {"name": "r²SCAN perturbation theory for χ⁽²⁾, the Raman tensors, the Born charges and the vibrations at Γ, in a clamped cell at 0 K and at low optical frequency", "program": "The DFT code, with our own scripts for combining those by Veithen, Gonze and Ghosez's formula", "known_error": "In our tests on ten bulk crystals with gaps over 1.5 eV in r²SCAN, a main entry was typically 16% from the measured one and 0.6 to 1.3 times it, but three or four times off against films of AlN and GaN, and other entries were rougher."}, "notes": ["r is in Voigt's notation, with x, y and z along a, b and c. Symmetry gives the entries that aren't listed, and all change sign in the inverted crystal.", "Each largest value is over all polarisations of the light and directions of the field. The field's sense, which isn't given, is the one that makes r positive, and its parts' signs follow that.", "A field E changes the refractive index n by −n³rE/2.", "A direction in square brackets is a lattice vector's.", "The remaining notes are on the crystal's structure and ground state.", "The gap in r²SCAN is typically 20 to 30% too narrow, by our tests."], "structure": {"cell": {"a": 7.591, "c": 4.903}, "sites": [["Y", "4e", 0.1702, 0.6702, 0.4965], ["Si", "2a", 0, 0, 0], ["Si", "4e", 0.3551, 0.8551, 0.0549], ["O", "2c", 0, 0.5, 0.8165], ["O", "4e", 0.3688, 0.8688, 0.7218], ["N", "8f", 0.0766, 0.1677, 0.7928]], "relaxed_in": "r²SCAN", "starting_structure": "a calculated one from the Materials Project"}, "values": {"largest_r_pm_per_V": 0.96, "largest_n3r_pm_per_V": 8.21, "largest_n3r_over_the_permittivity_along_the_field_pm_per_V": 0.68, "of_the_largest_r": {"light_polarised": "at θ = 54° from z and φ = 45° from x", "field": "at θ = 57° from z and φ = 45° from x", "electrons_part_pm_per_V": 0.71, "ions_part_pm_per_V": 0.25, "clamped_permittivity_along_the_field": 13.2, "vibrations_that_give_most": [{"frequency_cm-1": 331, "part_pm_per_V": 0.14, "kinetic_energy": "85% on O"}]}, "of_the_largest_n3r_over_the_permittivity": {"light_polarised": "along [111]", "field": "at θ = 27° from z and φ = 45° from x", "refractive_index": 2.045, "r_pm_per_V": 0.88, "electrons_part_pm_per_V": 0.66, "ions_part_pm_per_V": 0.22, "clamped_permittivity_along_the_field": 11.2, "vibrations_that_give_most": [{"frequency_cm-1": 275, "part_pm_per_V": 0.09, "kinetic_energy": "58% on Y, 25% on N and 14% on Si"}, {"frequency_cm-1": 221, "part_pm_per_V": 0.07, "kinetic_energy": "82% on Y"}]}, "r_pm_per_V": {"r41": 0.84, "r63": 0.81}, "electrons_parts_pm_per_V": {"r41": 0.62, "r63": 0.61}, "ions_parts_pm_per_V": {"r41": 0.23, "r63": 0.19}, "refractive_indices_for_light_polarised": {"across c": 2.045, "along c": 2.042}}, "ground_state": {"method": "r²SCAN", "program": "dft", "energy_above_hull_meV_per_atom": 26, "magnetic_order": "none"}, "notes_on_the_results": {"notes": ["The electrons' response keeps r²SCAN's own gap, which is about 3.3 eV on its k-mesh, though a mesh can miss the band edges. The cell is clamped, as above its acoustic resonances, so the part that a piezoelectric strain adds is left out.", "The product n³r is largest for about the same light and field as r."]}, "run_times": {"this_property": ["r²SCAN DFPT Raman tensors and χ⁽²⁾ with their ground state (24 atoms, 16 k-points, 36-point k-mesh for the density and further k-points of its own for the field's response): 38 s on 16 vCPUs (AMD EPYC).", "r²SCAN DFPT Γ-point phonons, permittivity and Born charges with their ground state (24 atoms, 45 k-points, further k-points of its own for the field's response): 88 s on 16 vCPUs (Intel Xeon Platinum 8259CL).", "Together these used 34 vCPU-minutes."]}}